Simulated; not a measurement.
{"formula": "Li2CaHfCl8", "space_group": "P-1", "property": "relaxed structure and formation energy", "method": {"name": "r²SCAN+rVV10", "program": "dft"}, "notes": ["The values with spin–orbit coupling rest on a further run, with no atom moved. All the others leave it out.", "The hull is built from a list of measured and predicted phases of these elements, in the same method. Most of those were relaxed by a learned potential and then loosely by DFT, which in a few left the potential's cell as it was.", "In our tests the cohesive energies of 22 transition metals missed by 0.4 eV per atom on average, and a compound carries its elements' errors in proportion.", "A label such as Cl1 counts that element's sites, in the structure's order.", "The formation energy is relative to bcc Li, fcc Ca, hcp Hf and Cl₂ molecules.", "Our list of phases has no other structure of this formula, so none was compared.", "The gap of a halide in r²SCAN+rVV10 is typically 25 to 35% too narrow, by our tests."], "structure": {"cell": {"a": 6.336, "b": 6.378, "c": 7.882, "alpha": 72.37, "beta": 88.96, "gamma": 78.58}, "sites": [["Li", "2i", 0.4595, 0.3512, 0.1857], ["Ca", "1a", 0, 0, 0], ["Hf", "1b", 0, 0, 0.5], ["Cl", "2i", 0.1226, 0.2231, 0.6676], ["Cl", "2i", 0.1007, 0.2524, 0.2129], ["Cl", "2i", 0.356, 0.7625, 0.5347], ["Cl", "2i", 0.3924, 0.7402, 0.0609]], "relaxed_in": "r²SCAN+rVV10", "before_relaxation": {"source": "a calculated one from the Alexandria database", "space_group": "P-1", "cell": {"a": 6.535, "b": 6.836, "c": 8.033, "alpha": 72.99, "beta": 88.46, "gamma": 77.92}, "sites": [["Li", "2i", 0.461, 0.3572, 0.1847], ["Ca", "1a", 0, 0, 0], ["Hf", "1b", 0, 0, 0.5], ["Cl", "2i", 0.1265, 0.1996, 0.6703], ["Cl", "2i", 0.1293, 0.2141, 0.2229], ["Cl", "2i", 0.3355, 0.7524, 0.5488], ["Cl", "2i", 0.3687, 0.7247, 0.0556]]}}, "values": {"formation_energy_eV_per_atom": -2.287, "energy_above_hull_meV_per_atom": 50, "cohesive_energy_eV_per_atom": 4.17, "band_gap_eV": 4.01, "gap_is_direct": false, "least_direct_gap_eV": 4.11, "density_g_per_cm3": 2.88, "volume_Å3_per_atom": 24.77, "magnetic_order": "none", "formation_energy_with_spin_orbit_eV_per_atom": -2.286, "band_gap_with_spin_orbit_eV": 3.97, "least_direct_gap_with_spin_orbit_eV": 4.09, "dimensions_of_bonding": 3, "is_polar": false, "nearest_neighbours_Å": {"Li–Cl": 2.32, "Hf–Cl": 2.42, "Ca–Cl": 2.66}, "neighbours": {"Li": "4 Cl at 2.32 to 2.47 Å [LiCl₄ tetrahedron, angles 98 to 123°]", "Ca": "6 Cl (2 at 2.66, 2 at 2.76 and 2 at 2.81 Å) [CaCl₆ octahedron, angles 77 to 103°]", "Hf": "6 Cl (2 at 2.42, 2 at 2.45 and 2 at 2.50 Å) [HfCl₆ octahedron]", "Cl1": "1 Hf at 2.45 Å and 1 Ca at 2.76 Å", "Cl2": "1 Li at 2.47 Å, 1 Hf at 2.50 Å and 1 Ca at 2.81 Å", "Cl3": "1 Li at 2.35 Å and 1 Hf at 2.42 Å", "Cl4": "2 Li at 2.32 and 2.33 Å (82° apart) and 1 Ca at 2.66 Å"}, "shortest_distances_of_other_pairs_Å": {"Li–Li": 3.07, "Ca–Hf": 3.94}, "lowest_mixture_of_other_formulas": [{"formula": "Li2HfCl6", "space_group": "P-31c", "share_of_atoms": 0.75, "formation_energy_eV_per_atom": -2.18, "structure_is_by_analogy": true}, {"formula": "CaCl2", "space_group": "Pbca", "share_of_atoms": 0.25, "formation_energy_eV_per_atom": -2.808, "structure_is_by_analogy": true}], "energy_above_that_mixture_meV_per_atom": 50}, "notes_on_the_results": {"notes": ["DFT reaches this structure both by itself and after a learned potential has taken the relaxation's first steps. No distortion of lower symmetry was looked for, except any that an order of spins or orbitals brings, so the crystal may be unstable against one.", "Through its 4 Cl, Li shares an edge with 1 Li, and corners with 3 Ca and 2 Hf. Through its 6 Cl, Ca shares edges with 2 Hf, and corners with 6 Li. Through its 6 Cl, Hf shares edges with 2 Ca, and corners with 4 Li.", "The CaCl₂ in the mixture lies 10 meV per atom below a measured form, which is in space group Pnnm (COD 1011280).", "No moments survive from a start with parallel spins.", "The band gap is indirect, from Γ to the zone-boundary point k = (0, 0.5, 0). The least direct gap lies at a point near k = (−0.07, 0.47, 0.03). Here k is in the reciprocal axes of the conventional cell."], "on_the_method": {"known_error": "On compounds with a large volume per atom in our tests, it missed measured formation enthalpies by 0.06 eV per atom and volumes by 1.7% on average. Its competing phases and elements may have used any of our builds. Put on one zero, their energies agreed within 0.13 meV per atom in nine of ten, but about one magnetic run in fifty ended in another state."}}, "run_times": {"relaxation_and_ground_state": ["The learned potential PET-MAD, first guess at the structure, which DFT may not use (12 atoms): 9 s on 4 vCPUs (AMD EPYC).", "r²SCAN+rVV10 single point, 3 runs (12 atoms): from 5 s (36 k-points, spin-polarised) to 17 s (144 k-points) on 16 vCPUs, summing to 29 s.", "r²SCAN+rVV10 single point (12 atoms, 3×3×3 k-mesh): 13 s on 4 vCPUs (Intel Xeon).", "r²SCAN+rVV10 relaxation, 3 runs (12 atoms): from 6 s (36 k-points, 6 steps) to 12 s (18 k-points, 5 steps) on 16 vCPUs, summing to 24 s.", "r²SCAN+rVV10 single point with band energies (12 atoms, 36 k-points, bands at 100 k-points): 20 s on 16 vCPUs (Intel Xeon).", "r²SCAN+rVV10 single point with band energies, 2 runs (12 atoms, 36 k-points, bands at 15 k-points): 18 to 22 s each on 4 vCPUs (Intel Xeon).", "r²SCAN+rVV10+SOC single point with band energies (12 atoms, 3×3×3 k-mesh, bands at 13 k-points): 13 s on 16 vCPUs (Intel Xeon).", "Together these used 27 vCPU-minutes."]}}